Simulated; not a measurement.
{"formula": "IrCu8", "space_group": "I4/mmm", "property": "Bader charges", "method": {"name": "r²SCAN, with Bader's analysis of the density", "program": "our DFT code", "known_error": "In our tests on over 100 crystals, our DFT code's and VASP's mean charges of an element differed by 0.01 e in the median, and by about 0.3 e at most, in perchlorates, where our DFT code's match a calculation with all the electrons."}, "notes": ["Sites are numbered by element in the order of the structure's list, and are given only where an element's atoms differ by 0.05 e or more.", "A Bader charge is not an oxidation state: in a salt it's usually smaller, and in an alloy it also counts how the atoms share the space.", "Our own script averages the atoms' charges, and gives any maximum of the density on a bond between two like atoms of a non-metal or metalloid to those atoms.", "Electrons between the atoms, as in an electride, count as an atom's unless the density has a maximum there.", "The values leave out spin–orbit coupling."], "structure": {"cell": {"a": 7.621, "c": 3.664}, "sites": [["Ir", "2a", 0, 0, 0], ["Cu", "8h", 0.3308, 0.3308, 0], ["Cu", "8i", 0.3364, 0, 0]], "relaxed_in": "r²SCAN", "starting_structure": "a calculated one from the Alexandria database"}, "values": {"mean_charges_e": {"Ir": -0.66, "Cu": 0.08}, "charges_of_unlike_sites_e": {"Cu1": 0.11, "Cu2": 0.05}, "mean_basin_volumes_Å3": {"Ir": 17.3, "Cu": 11.1}}, "ground_state": {"method": "r²SCAN", "program": "our DFT code", "energy_above_hull_meV_per_atom": 43, "magnetic_order": "none"}, "run_times": {"this_property": ["Our DFT code, r²SCAN single point with Bader charges (9 atoms, 1,029 k-points): 55 s on 4 vCPUs (Intel Xeon)."]}}